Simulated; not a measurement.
{"series": "on bare Ta(110): SiL₄ dissociates at its bond to L", "what_changes": "the ligand L", "about": "These values are gathered from the members' own records, and the series may have further members that aren't given here. A pair of members is compared in the methods that have both. The methods disagree on it if two put it in opposite orders, each by more than any stated margin, and it's otherwise too close to tell if one is within that margin. Signs are counted likewise. A percentage is null where the mean size is within the margin. Agreement between methods doesn't show that they're right.", "quantities": [{"quantity": "the largest rise on the whole way from the reactants to the products, any desorption included, in eV", "methods_and_checks": ["Plane-wave PAW DFT on slabs in the DFT code, with no zero-point terms. A learned potential proposed the structures, r²SCAN+rVV10 converged them, and any other method is a single point on those. This sort of step missed our check against measurements. Against 10 barriers from the gas to the dissociation of H₂, CH₄ and NH₃ on elemental metals, derived from experiments, r²SCAN+rVV10 was off by 0.34 eV on average (55% of their mean size), and too low in 9. Of 24 differences over 0.3 eV between those cases, r²SCAN+rVV10 had the right sign in 24, and was off by 0.26 eV (35%) on average. Most of the references are for a rigid face, where ours relaxes. That of H₂ on Ru is on the way in from the gas, where ours is a later saddle. No precursor was checked. RPBE has no dispersion term, so can put a state that dispersion binds, as it does a large adsorbed molecule, far too high. The methods' agreement is therefore also counted without it."], "members": [{"member": "Cl", "note": "Its own record lists a doubt.", "r²SCAN+rVV10": 0.11, "rev-vdW-DF2": 0.07, "RPBE": 0.67}, {"member": "H", "note": "No saddle was found. Its own record lists a doubt.", "r²SCAN+rVV10": 0.0}]}]}